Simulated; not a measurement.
{"formula": "BaAg2Te2", "space_group": "P-1", "property": "spin–orbit splittings at the band edges", "method": {"name": "r²SCAN with spin–orbit coupling", "program": "dft", "known_error": "In our tests on 11 semiconductors with no atom heavier than tellurium, r²SCAN's split-off energies were typically 5% under the measured ones (in Carrier and Wei, arXiv:cond-mat/0403409), while its gaps are usually too narrow, and its spin splittings have had only one test against measurement (Sakano et al., arXiv:1205.3005)."}, "notes": ["The bands, and so the gap, were made self-consistent with spin–orbit coupling, with no atom moved.", "The crystal has an inversion, which with time reversal keeps every level twofold, so no band's spins are split.", "The remaining notes are on the crystal's structure and ground state.", "r²SCAN+rVV10 puts Cu's and Ag's filled d levels too high, so such a compound's gap is typically 0.6 to 1.1 eV too narrow, and can close.", "With spin–orbit coupling a gap in r²SCAN+rVV10 is usually too narrow, so it needn't be nearer the real one than the gap without."], "caution": "Some of these results are doubtful; see the notes after them.", "structure": {"cell": {"a": 4.771, "b": 7.091, "c": 9.355, "alpha": 83.93, "beta": 77.74, "gamma": 81.77}, "sites": [["Ag", "2i", 0.0798, 0.1527, 0.0719], ["Ag", "2i", 0.3916, 0.3713, 0.2129], ["Ba", "2i", 0.2359, 0.2369, 0.6477], ["Te", "2i", 0.1558, 0.7421, 0.6322], ["Te", "2i", 0.3696, 0.754, 0.089]], "relaxed_in": "r²SCAN+rVV10", "starting_structure": "a calculated one from the Alexandria database"}, "values": {"r²SCAN_gap_without_the_coupling_eV": 1.35, "r²SCAN_gap_with_the_coupling_eV": 1.21, "valence_top_at": "Γ", "conduction_bottom_at": "Γ", "valence_spin_splitting_meV": 0, "valence_spin_splitting_coefficient_α_eV_Å": 0, "conduction_spin_splitting_meV": 0, "conduction_spin_splitting_coefficient_α_eV_Å": 0}, "ground_state": {"method": "r²SCAN+rVV10", "program": "dft", "energy_above_hull_meV_per_atom": 44, "magnetic_order": "none"}, "notes_on_the_results": {"notes": ["Without the coupling, the valence edge at Γ has three levels within 410 meV. With it, the second pair of levels there lies 214 meV lower than the first, and the third 785 meV lower. The closest fit to one threefold level has a split-off energy of 604 meV. That doesn't count as a value, since levels so far apart may be unrelated, and fit by chance.", "Without the coupling, the conduction edge isn't a threefold level that lies clear of the other bands, so it gets no split-off energy.", "The remaining notes are on the crystal's structure and ground state.", "The crystal lies 44 meV per atom above another structure of this formula, one from the Materials Project in space group Pnma."]}, "run_times": {"this_property": ["r²SCAN single point (10 atoms, 32 k-points): 11 s on 4 vCPUs (AMD EPYC).", "r²SCAN single point (10 atoms, 128 k-points): 11 s on 16 vCPUs (AMD EPYC).", "r²SCAN single point with band energies (10 atoms, 32 k-points, bands at 128 k-points): 15 s on 16 vCPUs (Intel Xeon).", "r²SCAN single point with band energies, 2 runs (10 atoms, 32 k-points): 14 s (bands at 15 k-points) and 23 s (bands at 37 k-points) on 4 vCPUs (AMD EPYC).", "r²SCAN+SOC single point with band energies (10 atoms, 32 k-points, with a search for the band edges over many further k-points): 15 s on 16 vCPUs (AMD EPYC).", "Together these used 14 vCPU-minutes."]}}